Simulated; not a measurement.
{"step": "HCOOH* + F* → HCOO* + HF*", "face": "Ru(0001)", "about": "Part of a network of reactions for the thermal atomic layer deposition of Ru on itself. The slab was cut from the crystal at rev-vdW-DF2's lattice (a = 2.711, c = 4.276 Å), and is 6.4 Å thick, with its lowest 50% of atoms held. In rev-vdW-DF2's tests of this slab with Cl, CO and an adatom, a finer k-mesh than the energies' moved an energy of adsorption by up to 0.01 eV (0.5%), a wider cell (where the site was the same) by 0.01 eV (0.6%), and more held layers by 0.07 eV (3.3%), where the percentages are of those energies' mean size.", "method": "Plane-wave PAW DFT in our DFT code. rev-vdW-DF2 made the structures and vibrations, from starts that learned potentials proposed, and r²SCAN+rVV10, optB88-vdW and RPBE are single points on those structures. optB88-vdW is close kin to rev-vdW-DF2, so their agreement shows little, and RPBE has no dispersion, so it binds large fragments too weakly. A star marks what is adsorbed. Each fragment is alone in its cell on a clean face, where a film that grows is crowded and rough. Energies are electronic, with no zero-point energy unless they say so. The slab is Ru64, with its lowest 32 atoms held, in a cell of 1.02 nm² by 22.5 Å, with a dipole correction. Its k-mesh is 2×2 shifted for structures and 3×3 shifted for energies, which are extrapolated from a Gaussian smearing of 0.2 eV. Each energy had a search for lower electronic states. rev-vdW-DF2's also tested for a magnet, and the other methods have spin only where it found one. Wavenumbers are with the slab held still, so by the reduced mass the stretch of a bond to one of its atoms is too low, by up to about half where that atom is much the lighter. Reactants and products are each at their lowest found, and apart, from runs that aren't among those timed here. Atoms count as bonded within 1.22 times the sum of their covalent radii plus 0.1 Å, and hollows of different stacking aren't told apart.", "search": "The learned potential PET-MAD began 18 scans and 40 guesses with the bonds half made, and refined the lowest, which it also tried at 24 other places. Another learned potential climbed from 32 copies of the lowest tops. DFT tried 2 of the lowest paths, and a lower one may exist. Moves between sites and conformers are taken to be faster than the step. One calculator jumped between all these structures, which is the likely cause of any warning on its trajectory's energy.", "known_errors": ["Against 15 barriers of small molecules on Ru, Rh, Ir and NiAl, derived from measurements (three are those of functionals that match molecular beams, one of them RPBE), the mean absolute error was 0.41 eV (46% of the mean size) in rev-vdW-DF2, 0.50 (55%) in r²SCAN+rVV10, 0.35 (39%) in optB88-vdW and 0.16 (18%) in RPBE. On average rev-vdW-DF2 put the 7 from the gas 0.56 eV (77%) too low, the 5 splittings on the surface 0.29 eV (31%) too low and the 3 recombinations 0.28 eV (22%) too high. In rev-vdW-DF2, 29 differences between them of over 0.2 eV (0.87 on average) were 58% off, and 86% had the right sign. So rev-vdW-DF2 missed our pass mark (0.2 eV and 25%, with differences under 50% off and 85% right in sign). RPBE met it. Trends between faces are barely tested. No measured case had a halogen, a precursor or a large ligand, or was on Mo or a silicide.", "A random 162 steps were searched again on PET-MAD alone, about three times as hard and from another seed. In rev-vdW-DF2 its top was over 0.1 eV lower (about 14% of a typical barrier) in 24, and that much higher in 11. Only 10 of the lower ones were converged saddles that lead to the products, and those were at most 0.5 eV lower.", "As a test of the program alone, VASP made r²SCAN+rVV10 single points on the same structures for 1099 steps of smaller fragments without spin. Its barriers differed from our DFT code's by a mean 0.004 eV (0.6% of their mean size), and by at most 0.03."], "outcome": "The top is a saddle that was converged on DFT's forces, with a negative curvature along its mode. DFT relaxations from its two sides gave the structures before and after it. Those could stop at 0.05 eV/Å, so either may be a shelf and no true minimum.", "top_above_the_reactants_eV": {"rev-vdW-DF2": -0.11, "r²SCAN+rVV10": -0.14, "optB88-vdW": -0.13, "RPBE": -0.06, "range": "0.08 eV, 73% of their mean size (0.03 eV without RPBE)"}, "reaction_energy_eV": {"rev-vdW-DF2": -0.28, "r²SCAN+rVV10": -0.28, "optB88-vdW": -0.28, "RPBE": -0.28, "range": "0.00 eV, 0% of their mean size (0.00 eV without RPBE)", "signs": "agree"}, "rates": {"about": "By transition-state theory, at kT/h over the highest in free energy of the top and the two sides, with no tunnelling, diffusion or count of equivalent paths. Where two fragments meet, a constant is per site, and is to be multiplied by both coverages. The adsorbate's atoms vibrate harmonically on a rigid slab, with imaginary modes and those under 50 cm⁻¹ raised to that, which understates the entropy of what is loosely bound.", "°C": [200, 300, 400], "forward": {"rev-vdW-DF2_zero_point_change_to_the_top_eV": -0.06, "rev-vdW-DF2_prefactor_over_the_top_at_300_°C_per_s": "1.0e+12", "log10_rate_constant_per_s": {"rev-vdW-DF2": [13.0, 13.1, 13.1], "r²SCAN+rVV10": [13.0, 13.1, 13.1], "optB88-vdW": [13.0, 13.1, 13.1], "RPBE": [13.0, 13.0, 12.9], "range": [0.0, 0.1, 0.2], "range_without_RPBE": [0.0, 0.0, 0.0]}}, "backward": {"rev-vdW-DF2_zero_point_change_to_the_top_eV": -0.03, "rev-vdW-DF2_prefactor_over_the_top_at_300_°C_per_s": "3.0e+11", "log10_rate_constant_per_s": {"rev-vdW-DF2": [9.1, 9.7, 10.2], "r²SCAN+rVV10": [9.1, 9.7, 10.2], "optB88-vdW": [9.2, 9.8, 10.2], "RPBE": [9.1, 9.7, 9.9], "range": [0.1, 0.1, 0.3], "range_without_RPBE": [0.1, 0.1, 0.0]}}}, "in_rev-vdW-DF2": {"apart": {"HCOOH*": "O to 1 Ru", "F*": "F to 3 Ru", "HF*": "no bond to the slab", "HCOO*": "O to 1 Ru (×2)"}, "along_the_path": {"before": {"eV_against_the_top_on_the_structures_mesh": -0.1, "parting_O4–H5_Å": 1.07, "forming_H5–F6_Å": 1.36, "bonded": "O to 1 Ru; F to 1 Ru"}, "top": {"eV_against_the_top_on_the_structures_mesh": 0.0, "parting_O4–H5_Å": 1.18, "forming_H5–F6_Å": 1.18, "bonded": "O to 1 Ru; F to 1 Ru"}, "after": {"eV_against_the_top_on_the_structures_mesh": -0.21, "parting_O4–H5_Å": 1.65, "forming_H5–F6_Å": 0.97, "bonded": "O to 1 Ru (×2)"}}, "at_the_top": {"bonds_to_the_slab_Å": {"O1–Ru(s)": [2.15], "F6–Ru(s)": [2.12]}, "own_bonds_Å": {"O1–C2": 1.25, "C2–H3": 1.1, "C2–O4": 1.29, "O4–H5": 1.18, "H5–F6": 1.18}, "bader_charge_e": -0.68, "bader_charges_e": {"O1": -1.13, "C2": 1.57, "H3": 0.09, "O4": -1.17, "H5": 0.66, "F6": -0.7}, "work_function_eV": {"clean": 5.3, "with_it": 5.0}, "d_band_centre_of_the_bonded_atoms_when_clean_eV": -1.46, "largest_move_of_a_slab_atom_Å": 0.05, "wavenumbers_cm-1": "139i 76 82 99 139 196 244 290 556 711 869 993 1174 1269 1343 1359 1603 2961", "structure_Å": "O1 0.00 0.00 2.15; C2 -1.00 -0.01 2.91; H3 -0.96 -0.68 3.79; O4 -2.08 0.67 2.76; H5 -1.82 1.76 2.40; F6 -1.49 2.86 2.12; Ru(s) 0.02 0.42 0.04; Ru(s) -1.35 2.82 0.01"}}, "notes": ["In rev-vdW-DF2, r²SCAN+rVV10, optB88-vdW, RPBE the top lies below the reactants or the products, so the barrier is only the rise to the higher of those."], "notes_on_the_results": {"doubts": ["The minimum just before the top, with the reactants side by side, lies 0.22 eV below them apart, so the barrier from there is that much higher."]}, "run_times": ["a search for a fragment's poses with the learned potential PET-MAD (69 atoms): 489 s on 16 vCPUs (AMD EPYC).", "a search for a step's saddles with the learned potential PET-MAD (70 atoms): 957 s on 16 vCPUs (AMD EPYC).", "rev-vdW-DF2 search for a saddle and its ends in our DFT code, with the learned potential PET-MAD choosing the steps (70 atoms): 590 s on 16 vCPUs (AMD EPYC).", "rev-vdW-DF2 relaxation of a slab in our DFT code (64 atoms): 29 s on 16 vCPUs (AMD EPYC).", "rev-vdW-DF2 single point on a slab in our DFT code, with a search for lower electronic states, 3 runs (64 to 70 atoms): 16 to 310 s each on 16 vCPUs (AMD EPYC).", "r²SCAN+rVV10 single point on a slab in our DFT code, with a search for lower electronic states, 2 runs (64 to 70 atoms): 130 to 246 s each on 16 vCPUs (AMD EPYC).", "optB88-vdW single point on a slab in our DFT code, with a search for lower electronic states, 2 runs (64 to 70 atoms): 32 to 74 s each on 16 vCPUs (AMD EPYC).", "RPBE single point on a slab in our DFT code, with a search for lower electronic states, 2 runs (64 to 70 atoms): 24 to 69 s each on 16 vCPUs (AMD EPYC).", "searches for saddles and their ends with a learned potential, and not DFT (70 atoms): 44 s on one shared H100.", "rev-vdW-DF2 force constants of an adsorbate by finite differences in our DFT code (70 atoms): 593 s on 16 vCPUs (AMD EPYC)."]}